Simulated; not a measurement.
{"formula": "K3Sr2PtO6", "space_group": "C2/m", "property": "orbital make-up of the electronic states", "method": {"name": "r²SCAN, with Löwdin's projections of the states", "program": "our DFT code", "known_error": "In our tests on 61 crystals, our DFT code and VASP agreed within 0.05 eV on a centre and 1 point on a share nine times in ten, but another choice of orbitals often changes a share by 10 to 60% of itself, and typically moves a centre by 0.1 eV, or by 0.3 for an early metal's d and 0.7 for a metal's p."}, "notes": ["Our DFT code projects the states on free atoms' orbitals, made orthogonal by Löwdin's method, and our own script averages over energy, so counts and shares are approximate.", "A shell's centre is the mean energy of the middle 80% of its filled states, over all its element's atoms, and its marks are the means around their 10% and 90% points. Its count includes its share of the bonds, so a formally empty shell has one too.", "What a shell has below the lowest energy that is counted, as in the 2s bands of N, O and F, is left out, so its count can be short.", "Energies are from the valence-band top, and states are counted down to −12 eV, or −17 for K 3p. A shell may have gaps between its marks, so its centre is a mean and needn't be a level. Weight in a distant band can pull a mark far out, and the centre too.", "The shares of the highest filled and the lowest empty state are means over any states that are degenerate with them. Those within 0.3 eV can differ, since a flatter band nearby can outweigh that state.", "The rest of the states lies in shells that aren't named, such as most elements' outer s, or in no orbital, as between the atoms. Most metals' empty p shells aren't projected on, so their neighbours' counts and shares take in part of that weight.", "The empty d shell of Sr is projected on for the shares, and not for the counts.", "The d shell of Sr is wide enough to take in part of the neighbours' states, so its weight in the filled states can be too high.", "These states are calculated without spin–orbit coupling, which would split Pt 5d.", "The remaining notes are on the crystal's structure and ground state.", "The magnetic orders were compared without spin–orbit coupling, which is strong on Pt, and can change which is lowest.", "r²SCAN can choose the wrong magnetic order, or give one to a crystal that really has none."], "caution": "The crystal's structure or ground state is in some doubt; see the notes after the results.", "values": {"filled_shells": {"K 3p": {"electrons_per_atom": 5.9, "centre_eV": -13.34, "lower_mark_eV": -13.7, "upper_mark_eV": -13.1}, "Pt 5d": {"electrons_per_atom": 7.4, "centre_eV": -4.11, "lower_mark_eV": -5.5, "upper_mark_eV": -0.2}, "O 2p": {"electrons_per_atom": 5.1, "centre_eV": -2.17, "lower_mark_eV": -4.9, "upper_mark_eV": -0.7}}, "shares_within_0.3_eV_of_the_valence_band_top_percent": {"O 2p": 59, "Pt 5d": 34, "Sr 4d": 2, "the rest": 5}, "shares_within_0.3_eV_of_the_conduction_band_bottom_percent": {"O 2p": 56, "Pt 5d": 38, "Sr 4d": 2, "the rest": 4}, "shares_of_the_highest_filled_state_percent": {"O 2p": 62, "Pt 5d": 32, "Sr 4d": 2, "the rest": 4}, "shares_of_the_lowest_empty_state_percent": {"O 2p": 54, "Pt 5d": 39, "Sr 4d": 2, "the rest": 5}}, "structure": {"cell": {"a": 6.082, "b": 10.465, "c": 6.455, "beta": 109.03}, "sites": [["K", "2a", 0, 0, 0], ["K", "4g", 0, 0.3373, 0], ["Sr", "4h", 0, 0.1664, 0.5], ["Pt", "2d", 0, 0.5, 0.5], ["O", "4i", 0.2811, 0, 0.6915], ["O", "8j", 0.2014, 0.362, 0.6905]], "relaxed_in": "r²SCAN", "starting_structure": "a calculated one from the Alexandria database"}, "ground_state": {"method": "r²SCAN", "program": "our DFT code", "energy_above_hull_meV_per_atom": 29, "magnetic_order": "antiferromagnetic"}, "notes_on_the_results": {"notes": ["The highest energy at which K 3p holds most of the states is −13.06 eV, and the next band begins 7.40 eV above that.", "The remaining notes are on the crystal's structure and ground state.", "Without a U, the gap in r²SCAN of a compound with moments on an open d shell can be several times too narrow.", "Spin–orbit coupling takes the ground state's largest spin moment from 0.35 to 0.13 μB."]}, "run_times": {"this_property": ["Our DFT code, r²SCAN single point with density of states, 2 runs (24 atoms, 108 k-points, 605-point k-mesh for the density of states, spin-polarised): 2.8 to 2.9 min each on 16 vCPUs (Intel Xeon).", "Of these, the runs added for the analysis of the shells (methods run: r²SCAN) used 47 vCPU-minutes.", "Of these, the runs added for the analysis of the band edges (methods run: r²SCAN) used 44 vCPU-minutes.", "A calculation may also rest on runs that weren't added for it."]}}